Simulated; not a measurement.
{"formula": "Y3Au5", "space_group": "P-62m", "property": "Bader charges", "method": {"name": "r²SCAN, with Bader's analysis of the density", "program": "our DFT code", "known_error": "In our tests on over 100 crystals, our DFT code's and VASP's mean charges of an element differed by 0.01 e in the median, and by about 0.3 e at most, in perchlorates, where our DFT code's match a calculation with all the electrons."}, "notes": ["Sites are numbered by element in the order of the structure's list, and are given only where an element's atoms differ by 0.05 e or more.", "A Bader charge is not an oxidation state: in a salt it's usually smaller, and in an alloy it also counts how the atoms share the space.", "Our own script averages the atoms' charges, and gives any maximum of the density on a bond between two like atoms of a non-metal or metalloid to those atoms.", "Electrons between the atoms, as in an electride, count as an atom's unless the density has a maximum there.", "The values leave out spin–orbit coupling."], "values": {"mean_charges_e": {"Y": 1.82, "Au": -1.09}, "charges_of_unlike_sites_e": {"Au1": -1.34, "Au2": -0.93}, "mean_basin_volumes_Å3": {"Y": 14.9, "Au": 26.4}}, "structure": {"cell": {"a": 7.376, "c": 3.752}, "sites": [["Y", "3f", 0.3804, 0, 0], ["Au", "2d", "1/3", "2/3", 0.5], ["Au", "3g", 0.7692, 0, 0.5]], "relaxed_in": "r²SCAN", "starting_structure": "a calculated one from the Alexandria database"}, "ground_state": {"method": "r²SCAN", "program": "our DFT code", "energy_above_hull_meV_per_atom": 52, "magnetic_order": "none"}, "run_times": {"this_property": ["Our DFT code, r²SCAN single point with Bader charges (8 atoms, 637 k-points): 25 s on 4 vCPUs (AMD EPYC)."]}}